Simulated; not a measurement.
{"material": "ZnO with Ti on 4.17% of the cation sites and compensating vacancies on 4.17% of the cation sites, stress-free", "series": ["ZnO with 2 X on cation sites and 2 cation vacancies, in a cell of 48 formula units, stress-free: the element X changes", "ZnO with n Ti on cation sites and n cation vacancies, in a cell of 48 formula units, stress-free: the number n changes"], "method": "Plane-wave PAW DFT in our DFT code, with static nuclei, in a neutral periodic cell of 48 formula units, Zn44Ti2O48. Structures were searched with the learned potential PET-MAD, which also proposed the steps, and relaxed on r²SCAN+rVV10's forces at the k-point (¼, ¼, ¼). Values in r²SCAN, PBEsol and LDA are each relaxed again in that functional, on its own lattice, and HSE06's are single points on the r²SCAN+rVV10 structures. Energies, gaps and charges are taken on four k-points that include Γ, after a search for lower electronic states, which also tries spin in the main method, and in the others if the gap is narrow. A gap is between the last filled and the first empty level there, a defect's included. The smooth cutoff is centred at 570 eV, or 510 eV in HSE06. The cell's size and c/a are free, and it keeps its hexagonal shape. The cations are in one fixed quasi-random arrangement. Coordinations are Hoppe's effective ones, with their weighted bond lengths. The dopants' and vacancies' sites aren't searched again in the reversed state, so it can differ in energy. Uniform reversal is a climbing elastic band on which the columns of atoms along c are held in step. The atoms are otherwise free. A barrier is its top over the starting state. That top wasn't tested for a second unstable direction, so a lower way may lie beside it. The polarisation is half the charge that a reversal moves along c, by Berry phases. Those phases, and the images' and the reversed state's energies, are at (¼, ¼, ¼). The steepest slope is the field along c at which the band's own path would run downhill throughout. Nothing is relaxed in a field, so it only estimates the intrinsic coercive field. Real films switch by nuclei and moving walls, at lower fields. The free path holds no atoms, and its barrier depends on the cell's size. It was searched with PET-MAD, on which its way between the saddles rests. The other methods have only the saddle that is highest in the main one.", "known_errors": ["The checks against measurements give mean differences, for r²SCAN+rVV10 unless another method is named. Our marks were set beforehand. A value's is in brackets, and changes between compositions or stresses have to be within 50% of their size, with 80% going the right way.", "The polarisation, against the remanent one of AlScN, AlBN, AlYN, AlGdN, GaScN and ZnMgO films: 7% off on 15 values (mark 10%); the changes are 37% off; 6 of 6 go the right way. This met our marks.", "The steepest slope of a uniform reversal's energy against its polarisation, in stress-free cells, against alloy films' coercive fields: 4.0 times as large on 9 values (mark 50%). This missed our marks. In clamped AlScN it's 6 times. Films switch by nuclei and moving walls.", "That slope's relative changes, against those of coercive fields: the changes are 39% off; 12 of 14 go the right way. This met our marks.", "Barriers have no measured values. Other dopants weren't checked, nor the effects of vacancies.", "VASP's r²SCAN+rVV10 differs by 1% on 6 barriers (of 228 meV per formula unit on average).", "In undoped crystals, on 24 barriers (of 409 meV per formula unit on average), the differences from the RPA are 3% for r²SCAN+rVV10, 4% for r²SCAN, 8% for PBEsol, 4% for LDA and 2% for HSE06.", "The free path is searched twice, the second time harder, and the lower sound one is kept. ", "Our DFT code warns that the Berry phases' mesh is coarse, but 2×2×4 k-points changed 7 polarisations by 0.2% at most.", "Another quasi-random arrangement of the dopants changed 12 uniform barriers by 4% on average, and 19 meV per formula unit at most."], "starting_state": {"r²SCAN+rVV10": {"a_A": 3.232, "c_A": 5.184, "c_over_a": 1.604, "mean_u": 0.382, "least_and_most_buckling_of_a_column_A": [0.45, 0.7], "volume_per_cation_site_A3": 23.44, "by_element": {"Zn": {"coordination": 4.0, "bond_A": 1.964, "bader_charge_e": 1.29}, "Ti": {"coordination": 3.8, "bond_A": 1.824, "bader_charge_e": 2.21}, "O": {"coordination": 3.8, "bond_A": 1.954, "bader_charge_e": -1.28}}}, "gap_eV": {"r²SCAN+rVV10": 1.24, "HSE06": 2.53}}, "uniform_reversal": {"by the layered hexagonal structure": {"motion": "Each buckled layer flattens, and buckles the other way.", "barrier_meV_per_formula_unit": {"r²SCAN+rVV10": 68.1, "r²SCAN": 79.4, "PBEsol": 83.2, "LDA": 81.5, "HSE06": 91.2}, "polarisation_uC_per_cm2": {"r²SCAN+rVV10": 84.0, "r²SCAN": 83.5, "PBEsol": 84.4, "LDA": 86.9}, "steepest_slope_as_a_field_there_and_back_MV_per_cm": {"r²SCAN+rVV10": [10.4, 10.4], "r²SCAN": [11.9, 11.9], "PBEsol": [12.0, 12.0], "LDA": [11.9, 11.9]}, "reversed_state's_energy_meV_per_formula_unit": {"r²SCAN+rVV10": 0.0, "r²SCAN": 0.0, "PBEsol": 0.0, "LDA": 0.0}, "r²SCAN+rVV10": {"anions'_mean_travel_against_the_cations_A": 1.231, "effective_charge_of_an_anion_over_that_travel_e": -2.0, "images": {"charge_switched_uC_per_cm2": [0.0, 5.7, 13.4, 23.9, 38.0, 57.3, 83.1, 109.6, 129.1, 143.7, 154.4, 162.2, 168.0], "energy_meV_per_formula_unit": [0.0, 4.3, 14.9, 30.8, 49.0, 63.6, 68.3, 64.0, 49.7, 31.3, 15.2, 4.4, 0.0], "largest_force_left_eV_per_A": 0.04}}, "top": {"r²SCAN+rVV10": {"a_A": 3.411, "c_A": 4.441, "c_over_a": 1.302, "mean_u": 0.499, "least_and_most_buckling_of_a_column_A": [-0.02, 0.02], "volume_per_cation_site_A3": 22.38, "by_element": {"Zn": {"coordination": 4.4, "bond_A": 2.017, "bader_charge_e": 1.31}, "Ti": {"coordination": 4.2, "bond_A": 1.875, "bader_charge_e": 2.26}, "O": {"coordination": 4.2, "bond_A": 2.007, "bader_charge_e": -1.3}}}, "gap_eV": {"r²SCAN+rVV10": 1.58, "HSE06": 2.86}}}}, "lowest_free_path_found": {"search": "PET-MAD relaxed 10 paths, towards 1 reversed state. The one that was kept, by its r²SCAN+rVV10 top, began as the route by the layered hexagonal structure, taken by single columns. It has 21 high summits in PET-MAD, of which r²SCAN+rVV10 refined 2.", "barrier_meV_per_formula_unit": {"r²SCAN+rVV10": 45.4, "r²SCAN": 40.5, "PBEsol": 39.4, "LDA": 45.5, "HSE06": 34.2}, "r²SCAN+rVV10": {"barrier_eV_per_cell": 2.18, "barrier_over_the_lowest_uniform_one": 0.67, "columns_at_the_top": {"under a fifth of the way": 10, "on their way": 1, "over four fifths of the way": 13}}, "top": {"r²SCAN+rVV10": {"a_A": 3.257, "c_A": 5.205, "c_over_a": 1.598, "mean_u": 0.517, "least_and_most_buckling_of_a_column_A": [-0.7, 0.69], "volume_per_cation_site_A3": 23.91, "by_element": {"Zn": {"coordination": 3.9, "bond_A": 1.96, "bader_charge_e": 1.3}, "Ti": {"coordination": 3.9, "bond_A": 1.827, "bader_charge_e": 2.23}, "O": {"coordination": 3.7, "bond_A": 1.951, "bader_charge_e": -1.28}}}, "gap_eV": {"r²SCAN+rVV10": 1.37, "HSE06": 2.63}}}, "changes": {"from": "ZnO, stress-free", "the barrier to uniform reversal by the layered hexagonal structure, in meV per formula unit": {"r²SCAN+rVV10": -39.5, "r²SCAN": -39.4, "PBEsol": -38.5, "LDA": -42.9, "HSE06": -40.0, "methods_agree_on_the_sign": "yes"}, "the barrier on the lowest free path found, in meV per formula unit": {"r²SCAN+rVV10": -21.5, "r²SCAN": -21.4, "PBEsol": -20.4, "LDA": -21.7, "HSE06": -21.5, "methods_agree_on_the_sign": "yes"}, "the polarisation that reverses by the layered hexagonal structure, in μC/cm²": {"r²SCAN+rVV10": -1.4, "r²SCAN": -1.4, "PBEsol": -1.2, "LDA": -1.4, "methods_agree_on_the_sign": "yes"}}, "r²SCAN+rVV10_structure_at_the_top_by_the_layered_hexagonal_structure": {"cell_A": [[10.234, 0.0, 0.0], [0.0, 11.817, 0.0], [0.0, 0.0, 8.883]], "fractional_positions": {"Zn": "0.9976 0.9995 0.9687; 0.1652 0.2510 0.9697; 0.9998 0.1661 0.2199; 0.1661 0.4192 0.2196; 0.9987 0.9982 0.4715; 0.1659 0.2497 0.4715; 0.0002 0.1656 0.7202; 0.1677 0.4177 0.7211; 0.9995 0.5009 0.9697; 0.1721 0.7475 0.9695; 0.0010 0.6683 0.2184; 0.1619 0.9140 0.2122; 0.9999 0.5004 0.4700; 0.1664 0.7490 0.4728; 0.0021 0.6670 0.7213; 0.1672 0.9168 0.7305; 0.3397 0.9969 0.9885; 0.5030 0.2501 0.9681; 0.3333 0.1742 0.2121; 0.4965 0.4173 0.2175; 0.5032 0.2493 0.4723; 0.3336 0.1650 0.7302; 0.4967 0.4164 0.7219; 0.3329 0.5056 0.9708; 0.5007 0.7532 0.9726; 0.3392 0.6707 0.2423; 0.3315 0.4990 0.4707; 0.3421 0.6707 0.7015; 0.4989 0.9135 0.7170; 0.6576 0.9958 0.9883; 0.8320 0.2487 0.9687; 0.6682 0.1675 0.2194; 0.8339 0.4168 0.2184; 0.6605 0.9958 0.4476; 0.8336 0.2474 0.4704; 0.6668 0.1609 0.7189; 0.8345 0.4155 0.7202; 0.6661 0.5014 0.9597; 0.8326 0.7499 0.9594; 0.8333 0.9175 0.2172; 0.6664 0.4925 0.4778; 0.8376 0.7524 0.4778; 0.6600 0.6697 0.7022; 0.8276 0.9190 0.7203", "Ti": "0.3348 0.0004 0.4540; 0.6649 0.6661 0.2350", "O": "0.0001 0.9995 0.2215; 0.1653 0.2522 0.2211; 0.0012 0.1647 0.4699; 0.1648 0.4145 0.4707; 0.9992 0.9981 0.7179; 0.1677 0.2496 0.7190; 0.0003 0.1659 0.9694; 0.1663 0.4170 0.9689; 0.9985 0.5018 0.2190; 0.1669 0.7508 0.2201; 0.9995 0.6670 0.4672; 0.1729 0.9178 0.4707; 0.9995 0.5006 0.7194; 0.1674 0.7510 0.7209; 0.0005 0.6684 0.9711; 0.1693 0.9189 0.9711; 0.3176 0.0094 0.2407; 0.5010 0.2515 0.2204; 0.3349 0.1623 0.4699; 0.4988 0.4151 0.4683; 0.3268 0.0025 0.6995; 0.4991 0.2495 0.7190; 0.3335 0.1644 0.9719; 0.5006 0.4169 0.9700; 0.3324 0.5004 0.2185; 0.5131 0.7318 0.2108; 0.3231 0.6611 0.4695; 0.4865 0.9346 0.4777; 0.3335 0.5012 0.7218; 0.5040 0.7483 0.7380; 0.3350 0.6684 0.9739; 0.4957 0.9185 0.9510; 0.6766 0.0054 0.2202; 0.8349 0.2520 0.2181; 0.6673 0.1663 0.4704; 0.8343 0.4144 0.4678; 0.6647 0.9981 0.7140; 0.8335 0.2495 0.7200; 0.6663 0.1651 0.9670; 0.8321 0.4168 0.9698; 0.6649 0.5043 0.2186; 0.8268 0.7487 0.2179; 0.6821 0.6571 0.4481; 0.8330 0.9155 0.4687; 0.6663 0.5021 0.7173; 0.8305 0.7476 0.7181; 0.6729 0.6640 0.9891; 0.8321 0.9157 0.9680"}}, "run_times": ["one route's r²SCAN+rVV10 relaxations and elastic bands in our DFT code, with starts and steps from PET-MAD (94 atoms): 726 s on 8 vCPUs (AMD EPYC 9755).", "a search for paths with PET-MAD, and its r²SCAN+rVV10 saddles in our DFT code, 2 runs (94 atoms): 2,426 to 4,965 s each on 16 vCPUs (AMD EPYC 9755, Intel Xeon 6975P-C).", "r²SCAN+rVV10 single points in our DFT code, with a search for lower electronic states and Bader charges (94 atoms): 794 s on 8 vCPUs (AMD EPYC 9755).", "the phases, bands and saddle relaxed again in r²SCAN, in our DFT code, with steps from PET-MAD (94 atoms): 717 s on 8 vCPUs (Intel Xeon 6975P-C).", "r²SCAN single points in our DFT code, with a search for lower electronic states (94 atoms): 406 s on 8 vCPUs (AMD EPYC 9755).", "the phases, bands and saddle relaxed again in PBEsol, in our DFT code, with steps from PET-MAD (94 atoms): 376 s on 8 vCPUs (AMD EPYC 9755).", "PBEsol single points in our DFT code, with a search for lower electronic states (94 atoms): 218 s on 8 vCPUs (AMD EPYC 9755).", "the phases, bands and saddle relaxed again in LDA, in our DFT code, with steps from PET-MAD (94 atoms): 429 s on 8 vCPUs (AMD EPYC 9755).", "LDA single points in our DFT code, with a search for lower electronic states (94 atoms): 93 s on 8 vCPUs (AMD EPYC 9755).", "HSE06 single points in our DFT code, with a search for lower electronic states (94 atoms): 44 s on one H100.", "r²SCAN+rVV10 single points in our DFT code, with a search for lower electronic states and Berry phases (94 atoms): 816 s on 8 vCPUs (Intel Xeon 6975P-C).", "r²SCAN single points in our DFT code, with a search for lower electronic states and Berry phases (94 atoms): 553 s on 8 vCPUs (AMD EPYC 9755).", "PBEsol single points in our DFT code, with a search for lower electronic states and Berry phases (94 atoms): 146 s on 8 vCPUs (AMD EPYC 9755).", "LDA single points in our DFT code, with a search for lower electronic states and Berry phases (94 atoms): 133 s on 8 vCPUs (AMD EPYC 9755)."]}